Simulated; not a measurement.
{"film": "amorphous In–Ga–Zn oxide (In:Ga:Zn = 1:2:1)", "defect": "one H in an oxygen vacancy", "series": "Single H atoms in oxygen vacancies in amorphous In–Ga–Zn oxide (In:Ga:Zn = 1:2:1), from site to site", "method": "Plane-wave PAW DFT in our DFT code, at the one k-point (¼, ¼, ¼) and at the film's own fixed lattice. r²SCAN found the structures, with the middle of a smooth cutoff at 330 eV in the searches and then at 540 eV. HSE06, DD-PBE0 and HISS are single points at those structures, at 510 eV. DD-PBE0 has 1/ε∞ = 0.287 of exact exchange, by the film's calculated ε∞, and HISS is a double range-separated hybrid. An even number of electrons was relaxed without spin, and then tested for a lower magnetic state in r²SCAN, but in the hybrids only at saddles with a narrow gap. \"HSE06, relaxed\" is no single point, but has each structure converged again in HSE06. At each charge DFT relaxed starting structures about the site, and for a full shell that stayed there a learned potential proposed more. The lowest form at the site was taken, which needn't be the lowest in the cell. Where hops were searched, it then settled, step by step, into any lower minimum that it reaches with its electrons kept, either over less than 0.2 eV or, if that minimum is no hop away, by a way no higher than its lowest hop. Values are for the settled form unless they say otherwise. Only forms with the H on metal were searched, and a hydroxyl beside trapped electrons may lie lower. Further electrons count as the defect's if a metal within 4.2 Å of the H has a good share of them, so their trap may be a new bond beside it. Some starts at −1 moved metals or an O by 1 to 3 Å to make room for one, and how fast such a form arises is unknown. The learned potential followed up only the first round of those starts, and only where that gave a new or lower form. A formation energy has the Fermi level at the conduction edge, counts O from ½O₂ and H from ½H₂ at rest, and has Kumagai and Oba's correction for a charge's images. A level (q/q′) is the Fermi level at which those charges tie. Levels are counted from the same method's conduction edge in the perfect cell, with its atoms at rest, so a negative one is in the gap and a positive one in the band. That edge is at Γ, from a 2×2×2 mesh. Electrons that spread over more than a quarter of the atoms are the band's, and give no value. Atoms' shares and charges, lengths and harmonic wavenumbers are r²SCAN's. A free energy adds the ideal gas and three modes for each atom that comes or goes, and no other change in the film's vibrations or edges. To see whether the glass itself had relaxed, each full shell's form was undone, with any missing O put back in the best of up to 25 holes. A form one hop away wasn't, and may include such a gain. It's the end of one of the lowest few hops, and others may end lower. In, Ga and Zn count as bonded to O within 2.65, 2.35 and 2.5 Å, and to H within 2.45, 2.2 and 2.25. A bond to O is broken or made if it passes that by 0.15 Å on both sides. Coordinates are in Å from the O, the vacant site, the H or the middle of two H.", "film's_making": "The film is modelled by 8 cubic, periodic and stoichiometric cells of 171 atoms, with no surface and no hydrogen of their own. A learned potential cooled each from a melt, at 10 K/ps from 1,900 to 700 K, at no pressure. r²SCAN relaxed the cells to zero pressure, though a cube keeps a shear stress of about 1 GPa, and aged them: it put a vacancy (neutral, and +2) or a proton at each O, or a hydride beside each metal atom, relaxed, undid that and relaxed again, and kept any form that was over 0.04 eV lower with no O–O or metal–metal bond. A wider search can still find lower ones. A sputtered or ALD film isn't made so, and its structure may differ.", "known_errors": "At 34 sites r²SCAN's search was repeated with twice the effort and another seed. Of their 60 forms, 49 kept their energy within 0.05 eV. Seven came out lower, by up to 0.4 eV (about 30% of r²SCAN's gap), and four higher, by up to 0.75. Forms in five compositions were relaxed again in cells eight times as large, in r²SCAN at the lower cutoff and with no new search. Some bare vacancies then gave their electrons to the band, and fell by 0.4 to 1.5 eV (30% of r²SCAN's gap or more), so the small cell can hold forms that a film wouldn't. They were all three neutral ones whose filled level lay within 0.3 eV of the conduction edge, three of 13 from there to 0.7, and seven of nine at +1 within 0.6, but none of 13 deeper forms. With electrons kept at the defect, 39 levels moved by 0.05 eV (root mean square; 4% of that gap), and 81 formation energies by 0.06, but 20 others, in which more than five atoms move over 0.5 Å, by 0.18 (15%). At the same structures, 16 r²SCAN levels differed in VASP by 0.04 eV, and 40 formation energies by 0.07 (root mean squares; 3 and 5% of the gap). From each method's conduction edge, 29 levels lay on average 0.57 eV higher in r²SCAN than in the RPA with G₀W₀'s edge, and 0.40 higher in HSE06 (19 and 14% of G₀W₀'s gap). DD-PBE0's and HISS's differed from the RPA's by 2 and 5% of it (root mean squares), though their gaps are 17% wider. Those tests were made before starts that rearrange the film were added at −1. With about twice the starts, that form's energy then stayed within 0.05 eV at 11 of 16 sites, fell at two, by up to 0.7 eV (about half of r²SCAN's gap), and rose at three, by up to 0.5. In cells eight times as large, 20 forms with two electrons trapped beside one H were relaxed again too. Five of the nine whose filled level lay over r²SCAN's conduction edge or within 0.3 eV of it gave them to the band, but none of 11 deeper ones. With their electrons kept, their levels moved by 0.05 eV (root mean square; 3% of r²SCAN's gap). ", "lab_check": "We found no measured thermodynamic level or formation energy of this defect in an amorphous film, so those and their trends with composition are unchecked. In crystalline ZnO, r²SCAN makes H on an O site a shallow donor, as is observed. Five of hydrogen's harmonic wavenumbers in crystalline ZnO and In₂O₃ were 5.3% from measured ones in r²SCAN (root mean square, with the stretches' anharmonicity taken out), which just misses our bar of 5%. This defect's two were 8% low and 5% high. HSE06's gap of amorphous InGaZnO₄ is 21% under measured ones, and DD-PBE0's and HISS's are 8 to 9% over.", "cell": {"atoms": "In18 Ga36 Zn18 O99", "side_Å": 12.83, "film's_density_g/cm³": 5.66}, "site": "cell 3, site 106 (InGa2Zn), an O that was chosen at random, apart from its cell's others", "that_O_in_the_perfect_film": {"its_metals_(and_how_many_O_each_has)": "Ga at 1.84 Å (4 O), Ga at 2.06 Å (5 O), In at 2.10 Å (6 O), Zn at 2.25 Å (5 O)", "Bader_charge_e": -1.31, "electron's_potential_energy_over_the_mean_at_O_eV": -0.09, "atoms_within_3.5_Å_xyz": "O 0.00 0.00 0.00; Ga 1.83 -0.18 0.04; Ga -0.63 1.91 0.48; In -1.11 -0.26 -1.77; Zn -0.87 -1.75 1.11; O -2.14 1.34 -0.62; O -0.33 1.59 2.26; O 0.90 -1.79 1.97; O 2.33 0.87 1.47; O -1.96 -2.02 -0.77; O 2.49 0.33 -1.67; O 0.30 2.99 -0.67; O -2.18 -0.72 2.10; O 0.17 -1.78 -2.66; O 0.05 0.94 -3.19; O 2.89 -1.71 0.12"}, "cell's_gap_eV": {"r²SCAN": 1.67, "HSE06": 2.81, "DD-PBE0": 3.88, "HISS": 3.77, "HSE06, relaxed": 2.84}, "calculated_static_permittivity_in_the_correction": 12.2, "charges": [{"charge": "+1", "starting_structures": "24", "hydrogen_is": "H on metal", "hydrogen": [{"nearest_O_Å": 2.666, "its_metals": "Ga at 1.61 Å (3 O), In at 2.02 Å (5 O)", "Bader_charge_e": -0.47}], "from_the_chosen_site_Å": 0.36, "film's_change": {"furthest_move": "Ga by 0.43 Å"}, "atoms_within_3.5_Å_xyz": "H 0.00 0.00 0.00; Ga 1.60 0.01 0.18; In -1.27 -0.05 -1.56; Zn -1.21 -1.83 1.42; O 0.64 -1.54 2.08; O -2.22 1.54 -0.40; O 2.27 0.55 -1.50; Ga -1.02 2.52 0.75; O -2.12 -1.78 -0.53; O 2.08 1.06 1.61; O -0.04 -1.55 -2.47; O -0.53 1.72 2.30; O 2.70 -1.49 0.27; O -0.16 1.18 -2.96; O -2.38 -0.54 2.27; O 0.03 3.35 -0.46", "H's_wavenumbers_cm⁻¹": [1742, 888, 620], "formation_energy_eV": {"r²SCAN": 3.32, "HSE06": 3.42, "DD-PBE0": 3.9, "HISS": 4.06, "HSE06, relaxed": 3.45}, "of_which_the_images'_correction_in_r²SCAN_eV": 0.11, "a_lower_form_one_hop_away": {"hop": "from H on metal to a hydroxyl", "barrier_in_r²SCAN_eV": 1.27, "formation_energy_eV": {"r²SCAN": 3.23, "HSE06": 3.24, "DD-PBE0": 3.74, "HISS": 3.97, "HSE06, relaxed": 3.27}}, "to_add_for_a_free_energy_eV": {"for its H, against 0.05 bar of H₂": {"100 °C": 0.32, "250 °C": 0.44}, "note": "Those two gases can't be in equilibrium together. In H₂, water sets a far lower potential for O, which wasn't calculated."}}, {"charge": "0", "starting_structures": "11, of which 7 gave electrons to the conduction band", "hydrogen_is": "H on metal", "hydrogen": [{"nearest_O_Å": 2.574, "its_metals": "Ga at 1.59 Å (3 O), In at 2.18 Å (4 O)", "Bader_charge_e": -0.46}], "trapped_electrons": {"of_the_highest_filled_level": "In with 5 O has 21% (and gains 0.34 e), In with 4 O has 11% (and gains 0.20 e), In with 4 O has 6% (and gains 0.18 e)", "closest_of_those_metals": "In–In at 3.34 Å, against 3.51 in the perfect film"}, "from_the_chosen_site_Å": 0.29, "film's_change": {"furthest_move": "O by 2.76 Å", "move_over_0.5_Å": "13 O, 3 Zn, 1 Ga and 1 In", "bonds_broken": "6 In–O, 1 Ga–O and 4 Zn–O", "bonds_made": "3 In–O, 6 Ga–O and 4 Zn–O"}, "trapped_electrons'_Kohn–Sham_level_eV": {"r²SCAN": -0.47, "HSE06": -1.0, "DD-PBE0": -1.91, "HISS": -1.5, "HSE06, relaxed": -1.02}, "formation_energy_eV": {"r²SCAN": 5.48, "HSE06": 5.36, "DD-PBE0": 5.43, "HISS": 5.89, "HSE06, relaxed": 5.36}}, {"charge": "−1", "starting_structures": "119, of which 70 gave electrons to the conduction band, 3 trapped their charge elsewhere in the film and 2 went to another place or bonding", "hydrogen_is": "H on metal", "hydrogen": [{"nearest_O_Å": 2.671, "its_metals": "Ga at 1.62 Å (4 O), In at 2.04 Å (5 O)", "Bader_charge_e": -0.47}], "trapped_electrons": {"of_the_highest_filled_level": "In with 4 O has 20% (and gains 0.59 e), In with 5 O has 18% (and gains 0.58 e)", "closest_of_those_metals": "In–In at 2.80 Å, against 3.73 in the perfect film"}, "from_the_chosen_site_Å": 0.55, "film's_change": {"furthest_move": "O by 2.30 Å", "move_over_0.5_Å": "7 O, 2 Ga and 3 In", "bonds_broken": "4 In–O, 1 Ga–O and 2 Zn–O", "bonds_made": "5 Ga–O and 3 Zn–O"}, "atoms_within_3.5_Å_xyz": "H 0.00 0.00 0.00; Ga 1.47 -0.20 0.66; In -1.40 -0.14 -1.48; O 0.47 -1.59 2.09; O 2.63 0.47 -0.75; O -2.41 1.38 -0.32; Zn -1.35 -2.04 1.42; Ga -1.31 2.41 0.84; O 1.83 0.79 2.17; O -0.26 -1.64 -2.47; O -2.27 -1.90 -0.48; O -0.82 1.61 2.39; O -0.27 1.14 -2.85; O 2.66 -1.64 0.61; O -0.15 3.31 -0.22", "H's_wavenumbers_cm⁻¹": [1719, 746, 633], "trapped_electrons'_Kohn–Sham_level_eV": {"r²SCAN": -0.66, "HSE06": -1.32, "DD-PBE0": -2.26, "HISS": -1.88, "HSE06, relaxed": -1.43}, "formation_energy_eV": {"r²SCAN": 4.65, "HSE06": 4.28, "DD-PBE0": 3.93, "HISS": 4.5, "HSE06, relaxed": 4.23}, "of_which_the_images'_correction_in_r²SCAN_eV": 0.04, "to_add_for_a_free_energy_eV": {"note": "Those two gases can't be in equilibrium together. In H₂, water sets a far lower potential for O, which wasn't calculated."}}], "level_(+1/−1)_from_the_conduction_edge_eV": {"r²SCAN": 0.66, "HSE06": 0.43, "DD-PBE0": 0.01, "HISS": 0.22, "HSE06, relaxed": 0.39}, "that_level_with_the_lower_forms_one_hop_away_eV": {"r²SCAN": 0.71, "HSE06": 0.52, "DD-PBE0": 0.1, "HISS": 0.26, "HSE06, relaxed": 0.48}, "stable_charge_at_the_conduction_edge,_before_any_hop": {"r²SCAN": "+1", "HSE06": "+1", "DD-PBE0": "+1", "HISS": "+1", "HSE06, relaxed": "+1"}, "those_methods_agree_on_it": true, "formation_energy_of_this_site's_vacancy_with_no_H,_before_any_settling_elsewhere,_by_charge_eV": {"+2": {"r²SCAN": 4.53, "HSE06": 4.91, "DD-PBE0": 5.91, "HISS": 6.18, "HSE06, relaxed": 4.97}, "0": {"r²SCAN": 3.79, "HSE06": 3.62, "DD-PBE0": 3.72, "HISS": 4.11, "HSE06, relaxed": 3.61}}, "energy_of_filling_it_from_H₂,_for_each_H,_with_electrons_at_the_conduction_edge_eV": {"from charge 0 to +1": {"r²SCAN": -0.47, "HSE06": -0.21, "DD-PBE0": 0.19, "HISS": -0.05, "HSE06, relaxed": -0.17}, "from charge +2 to +1": {"r²SCAN": -1.21, "HSE06": -1.5, "DD-PBE0": -2.0, "HISS": -2.12, "HSE06, relaxed": -1.52}}, "notes": ["At charge 0, in r²SCAN, the highest filled level lies over the conduction edge or within 0.6 eV of it, so in a larger cell the band may take its electrons.", "At charge −1, the film doesn't go back once the defect is undone, but in r²SCAN stays 0.78 eV over where it began."], "note_on_the_runs": "A run of rough relaxations has up to four, with the time of all and the steps of the longest.", "run_times": ["rough r²SCAN relaxations of a search, in our DFT code, 13 runs (171 atoms): 50 to 451 s each on 8 vCPUs (AMD EPYC, Intel Xeon).", "relaxations with a learned potential, and not DFT, 2 runs (171 atoms): 9 s each on one shared H100.", "rough r²SCAN relaxations of a search, in our DFT code, 57 runs (171 atoms): 130 to 2,154 s each on 4 vCPUs (AMD EPYC, AMD EPYC 9755, Intel Xeon).", "r²SCAN relaxation and single point, in our DFT code, 5 runs (171 atoms): 194 to 647 s each on 8 vCPUs (AMD EPYC, AMD EPYC 9755).", "single points in HSE06, DD-PBE0, HISS, with the search for lower states, in our DFT code, 3 runs (171 atoms): 39 to 157 s each on one H100.", "HSE06 relaxation and single point, in our DFT code, 3 runs (171 atoms): 24 to 70 s each on one H100.", "single points in HSE06, DD-PBE0, HISS, with the search for lower states, in our DFT code, 2 runs (171 atoms): 40 to 42 s each on one H200.", "HSE06 relaxation and single point, in our DFT code, 2 runs (171 atoms): 27 to 29 s each on one H200.", "r²SCAN force constants by finite differences, in our DFT code, 3 runs (171 atoms): 151 to 252 s each on 8 vCPUs (AMD EPYC).", "the molecule O₂ in each method, in our DFT code (2 atoms): 88 s on one H200.", "the molecule H₂ in each method, in our DFT code (2 atoms): 43 s on one H200.", "r²SCAN relaxation and single point, in our DFT code (171 atoms): 15 s on one H200.", "single points in r²SCAN, HSE06, DD-PBE0, HISS, with the search for lower states, in our DFT code (171 atoms): 118 s on one H200.", "single points in HSE06, with the search for lower states, in our DFT code (171 atoms): 37 s on one H200."]}